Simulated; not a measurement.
{"formula": "LaAuZnAl2", "space_group": "I-4m2", "property": "electric field gradients and quadrupole couplings", "method": {"name": "r²SCAN", "program": "dft", "known_error": "These runs use's own PAW data, which differ from the ground state's."}, "notes": ["The gradients are for atoms at rest. Vzz is the tensor's principal value of largest size. A coupling is the size of eQVzz/h, for the isotope's tabulated quadrupole moment Q (Stone, IAEA, INDC(NDS)-0833, 2021).", "Spin–orbit coupling is left out, which can move the gradients at and beside Au. In our tests it moved some heavy elements' by next to nothing, and Bi's in Bi₂Se₃ by over half."], "caution": "Some of these results are doubtful; see the notes after them.", "structure": {"cell": {"a": 4.414, "c": 10.557}, "sites": [["La", "2a", 0, 0, 0], ["Au", "2c", 0, 0.5, 0.25], ["Zn", "2d", 0, 0.5, 0.75], ["Al", "4e", 0, 0, 0.3767]], "relaxed_in": "r²SCAN", "starting_structure": "a calculated one from the Alexandria database"}, "values": {"sites": {"La": {"Vzz_1e21_V_per_m2": 2.71, "asymmetry": 0.0, "isotope": "139La", "quadrupole_coupling_size_MHz": 13.5, "highest_NQR_line_MHz": 2.9}, "Au": {"Vzz_1e21_V_per_m2": -11.3, "asymmetry": 0.0, "Vzz_axis": "along c", "isotope": "197Au", "quadrupole_coupling_size_MHz": 150, "highest_NQR_line_MHz": 74.9}, "Zn": {"Vzz_1e21_V_per_m2": -3.49, "asymmetry": 0.0, "isotope": "67Zn", "quadrupole_coupling_size_MHz": 10.3, "highest_NQR_line_MHz": 3.09}, "Al": {"Vzz_1e21_V_per_m2": -0.49, "asymmetry": 0.25, "isotope": "27Al", "quadrupole_coupling_size_MHz": 1.75, "highest_NQR_line_MHz": 0.518}}}, "ground_state": {"method": "r²SCAN", "program": "dft", "energy_above_hull_meV_per_atom": 64, "magnetic_order": "none"}, "notes_on_the_results": {"notes": ["By Löwdin's projections in the DFT code, Au's d orbitals hold 9.59 electrons, and dxy + dx²−y² − (dxz + dyz)/2 − dz² is +0.02, with z along the axis of Vzz. These counts move charge from anions to cations, so they compare only between sites with like neighbours, and to about 0.03 electron. A positive imbalance makes Vzz more positive, but uneven p orbitals, which aren't counted, often outweigh it.", "The gradient at Au is less sure than the known error says. Those of linear gold(I) were 11 to 38% too small, and those of square-planar gold(III) up to 1.9 mm/s off, most of all where the measured one is near zero.", "At La, Zn and Al, a coarser mesh of k-points may change the gradient by up to a quarter, or by 0.04 × 10²¹ V/m² where it is small."]}, "run_times": {"this_property": ["r²SCAN single point with electric field gradients (5 atoms, 4,000 k-points): 83 s on 4 vCPUs (Intel Xeon).", "r²SCAN single point with electric field gradients on a coarser k-mesh as a check (5 atoms, 1,944 k-points): 43 s on 4 vCPUs (Intel Xeon).", "r²SCAN single point (5 atoms, 864 k-points): 22 s on 4 vCPUs (AMD EPYC).", "Together these used 9.9 vCPU-minutes."]}}